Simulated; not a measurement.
{"formula": "BaF2", "space_group": "Fm-3m", "property": "a structure, formation energy and energy above competing phases from up to four learned potentials", "method": {"name": "a look by learned potentials, starting from the crystal as relaxed in r²SCAN", "program": "UPET 0.3.1; MACE 0.3.16; ASE 3.30", "run_in": "the learned potential PET-MAD", "as_run": ["Learned potentials relaxed the crystal again, with its symmetry kept, so the structure and all values here come from their relaxations and not from DFT's. They give no moments and no gap. This is PET-MAD's structure."], "in_general": "Up to four learned potentials, and not DFT, relax the crystal, its elements and its likeliest competing phases: PET-MAD 1.6 and PET-OMATPES, which learned r²SCAN, and PET-OMat and MACE-MPA-0, which learned PBE. The first that suits it gives the values. None has dispersion or tells magnetic orders apart. For nine in ten dense, nonmagnetic crystals, volume was within 1% of r²SCAN's, and energy above competing phases within 25 meV per atom. ASE relaxes each structure, and our own scripts compare their energies. A gas is taken as a solid, with a fixed correction to r²SCAN's gas in the potentials that learned that functional."}, "notes": ["potential | learned from | space group | volume (Å³ per atom) | formation energy (eV per atom) | height above the lowest mixture (meV per atom) | height above the formula's lowest other listed structure (meV per atom)", "Fixed settings of the potentials' relaxations of a crystal and its competing phases, unless a run says otherwise: BFGS moves the atoms and the cell together, in steps of up to 0.15 Å, until the forces are under 0.003 eV/Å or ten energies in a row lie within 0.04 meV per atom. It stops after 300 steps, or fewer in a cell of over 20 atoms, and has then settled only if its energy moved by under 2 meV per atom in the last fifth of those steps."], "values": {"volume_in_a_learned_potential_at_its_own_relaxed_structure_in_Å³_per_atom": 19.77, "formation_energy_in_a_learned_potential_at_its_own_relaxed_structures_in_eV_per_atom": -4.218, "energy_above_competing_phases_in_a_learned_potential_at_its_own_relaxed_structures_in_meV_per_atom": -885}, "structure": {"cell": {"a": 6.195}, "sites": [["Ba", "4a", 0, 0, 0], ["F", "8c", 0.25, 0.25, 0.25]], "relaxed_in": "r²SCAN", "starting_structure": "a measured one from the Crystallography Open Database"}, "notes_on_the_results": {"notes": ["Learned potentials relaxed the crystal again, with its symmetry kept, so the structure and all values here come from their relaxations and not from DFT's. They give no moments and no gap. This is PET-MAD's structure.", "Relaxed BaF₂: space group Fm-3m, 3 atoms in the primitive cell, 19.77 Å³ per atom, 4.91 g/cm³", "{\"group\": \"Fm-3m\", \"cell\": {\"a\": 6.191}, \"sites\": [[\"Ba\", \"4a\", 0, 0, 0], [\"F\", \"8c\", 0.25, 0.25, 0.25]]}", "Neighbours: Ba has 8 F at 2.68 Å [BaF₈ cube]. F has 4 Ba at 2.68 Å.", "PET-MAD | r²SCAN | Fm-3m | 19.77 | −4.218 | −885 | −21", "PET-OMATPES | r²SCAN | Fm-3m | 19.70 | −4.226 | −832 | −12", "PET-OMat | PBE | Fm-3m | 20.65 | −3.860 | −793 | −38", "MACE-MPA-0 | PBE | Fm-3m | 20.85 | −3.847 | −798 | −36", "Each potential's energies are on its own scale. It relaxed the elements too, and the listed phases that were likeliest to compete: one compound of another formula and one other structure of this formula. In PET-MAD the energy above these competing phases is −885 meV per atom, which is the height above the mixture.", "In each potential, the lowest mixture is 93% Ba₂F₅ (from Alexandria, space group Ibam) and 7% elemental Ba (space group Im-3m), by atoms. In each potential, the formula's lowest other listed structure is BaF₂ (from the Materials Project, space group Pnma).", "The two that learned r²SCAN differ by over 40 meV per atom in a height, although their atoms are arranged alike, so at least one of them is far off here.", "Relaxing the crystal took 2 steps in PET-MAD, 2 steps in PET-OMATPES (from PET-MAD's result), 3 steps in PET-OMat and 3 steps in MACE-MPA-0."]}, "run_times": {"this_calculation": ["The learned potentials MACE-MPA-0, PET-MAD, PET-OMat and PET-OMATPES, relaxation in each, 7 runs: from 16 s (3 atoms) to 33 s (14 atoms) on 4 vCPUs (AMD EPYC), summing to 2.9 min."]}}